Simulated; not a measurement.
{"formula": "CrF3·3H2O", "space_group": "R3m", "property": "magnetic ground state among collinear orders", "method": {"name": "r²SCAN+U+rVV10 (U = 1 eV on Cr)", "program": "dft", "known_error": "On oxides and halides with a U in our tests, it told rightly whether a magnet has a net moment or is an antiferromagnet in 158 of 184, missed measured ordered moments by 0.3 μB on average, and gave an order to 10 of 11 that really have none. Its competing phases and elements may have used any of our builds. Put on one zero, their energies agreed within 0.13 meV per atom in nine of ten, but about one magnetic run in fifty ended in another state."}, "notes": ["The moments are spins alone, and a site's is that within a sphere whose radius is about 0.4 of its atom's shortest bond.", "In our tests on oxides, the gap in r²SCAN with a U missed measured ones by 0.5 eV on average, and was about as often too wide as too narrow."], "caution": "Some of these results are doubtful; see the notes after them.", "values": {"magnetic_order": "ferromagnetic", "kind_of_order_is_decided_in_this_method": false, "net_moment_μB_per_formula_unit": 3.0, "magnetisation_T": 0.31, "site_moments_μB": {"Cr": 2.39}, "list_of_orders": [{"order": "parallel spins", "energy_meV_per_magnetic_atom": 0}, {"order": "spins opposed in 1/3 of the Cr–Cr pairs at 4.86 Å", "energy_meV_per_magnetic_atom": 0.2}, {"order": "spins opposed in all of the Cr–Cr pairs at 4.86 Å", "energy_meV_per_magnetic_atom": 0.2}, {"order": "spins opposed in 2/3 of the Cr–Cr pairs at 4.86 Å", "energy_meV_per_magnetic_atom": 0.2}]}, "structure": {"cell": {"a": 7.209, "c": 7.532}, "sites": [["Cr", "3a", 0, 0, 0], ["O", "9b", 0.1281, 0.8719, 0.1559], ["H", "18c", 0.0601, 0.3452, 0.1657], ["F", "9b", 0.2069, 0.7931, 0.5259]], "relaxed_in": "r²SCAN+U+rVV10 (U = 1 eV on Cr)", "starting_structure": "a guess, made by putting other elements into another crystal's structure, and relaxing or resizing it with learned potentials"}, "ground_state": {"method": "r²SCAN+U+rVV10", "program": "dft", "energy_above_hull_meV_per_atom": 0}, "notes_on_the_results": {"notes": ["By their coarse meshes of k-points, the list's energies can be several meV off.", "The lowest orders that were compared lie within 1 meV per magnetic atom of each other, so in this method the crystal would order only below about 10 K, if at all, unless other pairs of spins couple more strongly.", "The magnetic order is undecided, since the lowest states are too close to rank with confidence. One of them has opposed spins and no net moment, and the values are for another.", "This is the lowest state found from ten collinear starts. The list's distances and energies, per Cr, are from rougher runs with fewer k-points, on the structure relaxed from parallel spins. With the full k-points, and relaxed only where that promised a gain, the best other state lies 0.2 meV per Cr higher. In the rougher runs, an opposed order at +0.2 meV per Cr has a gap in r²SCAN+U+rVV10 that is 0.18 eV wider than parallel spins'. The list leaves out further states, from +0.3 up."]}}